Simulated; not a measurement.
{"formula": "Cs4PtS", "space_group": "P4/mmm", "property": "elastic stiffness", "method": {"name": "r²SCAN, from the stresses under strains of about 1% with the atoms relaxed, at 0 K", "program": "dft", "known_error": "In our tests of r²SCAN on semiconductors and insulators without moments, the bulk modulus was typically 6% from the measured one (167 crystals), and the shear modulus 4%, mostly too high (57)."}, "notes": ["The constants are the independent ones, in Voigt's notation, with x along a and y in the plane of a and b.", "The first three moduli are a polycrystal's, as Hill's means of Reuss's and Voigt's bounds, and they give the sound speeds and the Debye temperature. The hydrostatic bulk modulus is a single crystal's, in the limit of zero pressure. The minimum conductivity is Cahill's estimate of what vibrations alone would carry in the same solid fully disordered, at high temperature, and isn't the crystal's.", "An elastically stable crystal can still have unstable vibrations.", "The values leave out spin–orbit coupling.", "The remaining notes are on the crystal's structure and ground state.", "In an intermetallic compound, boride, carbide or silicide of a transition metal, the gap in r²SCAN can be too wide as well as too narrow.", "With spin–orbit coupling a gap in r²SCAN is usually too narrow, so it needn't be nearer the real one than the gap without."], "values": {"bulk_modulus_GPa": 14.7, "shear_modulus_GPa": 5.5, "young_modulus_GPa": 14.8, "poisson_ratio": 0.33, "elastically_stable": true, "elastic_constants_GPa": {"C11": 22.2, "C12": 13.2, "C13": 8.9, "C33": 26.0, "C44": 3.9, "C66": 8.7}, "density_g_per_cm3": 4.67, "hydrostatic_bulk_modulus_GPa": 14.7, "bulk_modulus_bounds_GPa": [14.7, 14.7], "shear_modulus_bounds_GPa": [5.2, 5.9], "universal_anisotropy_index": 0.73, "bulk_over_shear_modulus": 2.65, "young_moduli_along_x_y_z_GPa": [13.8, 13.8, 21.5], "linear_compressibilities_along_x_y_z_per_TPa": [22.4, 22.4, 23.1], "longitudinal_sound_speed_km_per_s": 2.18, "transverse_sound_speed_km_per_s": 1.09, "mean_sound_speed_km_per_s": 1.22, "debye_temperature_K": 102, "minimum_lattice_thermal_conductivity_W_per_m_K": 0.19}, "structure": {"cell": {"a": 5.763, "c": 8.118}, "sites": [["Cs", "4i", 0, 0.5, 0.2499], ["Pt", "1a", 0, 0, 0], ["S", "1d", 0.5, 0.5, 0.5]], "relaxed_in": "r²SCAN", "starting_structure": "a calculated one from the Open Quantum Materials Database"}, "ground_state": {"method": "r²SCAN", "program": "dft", "energy_above_hull_meV_per_atom": 19, "magnetic_order": "none"}, "run_times": {"this_property": ["r²SCAN relaxation in a fixed cell for the elastic constants, 4 runs (6 atoms, 64 k-points): from 8 s (1 step) to 27 s (3 steps) on 4 vCPUs (Intel Xeon), summing to 76 s."]}}